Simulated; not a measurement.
{"property": "formation energy and charge levels of a defect in a 2D semiconductor or insulator", "host": "monolayer MoS₂ (2H)", "formula": "MoS2", "defect": "W on a site of Mo", "symbol": "W_Mo", "series": ["Atoms on a site of Mo, in monolayer MoS₂, with what is put in changing", "Monolayers with W on the site of a cation, with the host changing", "W_Mo in monolayer MoS₂, with the biaxial strain changing"], "method": "Plane-wave PAW DFT in our DFT code, on a free-standing monolayer that repeats only in its plane, with no symmetry and no vibrations. r²SCAN+rVV10 made 50 rough relaxations in a cell of 48 sites at one k-point, from different sites, remade bonds, random moves and net spins, and from the lowest neutral shapes among 120 relaxations in the learned potential PET-MAD and in another. r²SCAN+rVV10 relaxed the lowest few at each charge in the main cell of 108 sites at Γ, and HSE06, which has no dispersion here, relaxed the lowest few of those, and each charge's shape at the next. r²SCAN+rVV10 also tried HSE06's lowest. rev-vdW-DF2 relaxed only r²SCAN+rVV10's lowest, or failing that HSE06's. Each of these three functionals has its own lattice, which is held. Forces were brought under 0.025 eV/Å. The charges from −2 to +2 were tried. The screened hybrid is a single point on HSE06's structure. It is r²SCAN with a share of exact exchange that follows the sheet's calculated screening, from 6% at short range to 100% at long range. Spin–orbit coupling is only in the values that name it, which are single points with any moment along the normal. Each listed charge's lowest state in the main cell was tested by our DFT code's search for lower electronic states. A charged cell is corrected to a lone defect by our own form of the dielectric-slab correction (after Komsa and others, Phys. Rev. X 4, 031044), with r²SCAN+rVV10's static polarisabilities and the far atoms' potentials. The large cell has 243 sites.", "lab_check_and_known_error": "This kind missed its lab check for levels, sites and ionisation energies, and passed it for the type of doping. The levels were measured by tunnelling in Mo and W dichalcogenides on substrates, while these sheets are free, and are themselves uncertain by 0.1 to 0.35 eV. With spin–orbit shifts added, HSE06's one-electron levels missed 21 measured depths by 0.30 eV on average (14% of the gap, against a mark of 10%), mostly by being shallower, and ordered 87% of clearly different pairs rightly. Its charge transition levels missed 12 by 0.29 eV (15%), the screened hybrid's by 0.27 (14%), and both ordered only 55% rightly. HSE06 had the measured type of doping in 24 of 26 cases, and the site, shape or spin in 10 of 14, some of them measured on thicker crystals, and two hosts' ionisation energies missed by 3% on average. Before doubtful measurements were set aside those were 25 of 29, 10 of 15 and, for three hosts, 6%. No formation energy was checked against a measurement. In r²SCAN+rVV10, and mostly in Mo and W dichalcogenides, a cell about twice as large moved formation energies and levels by 0.02 eV on average (under 1% of the mean energy or gap), though a shallow carrier's can move by 0.2. In that functional VASP repeated 49 formation energies to 0.02 eV on average (0.7% of their mean size), and 99 levels to under 0.01 eV (0.3% of the gap). In 59 cases from across this kind, a search with three times the starts found an HSE06 state that was over 0.1 eV lower (4% of a typical gap) at 10 of 195 charges, by up to 0.85 eV, though at none in a Mo or W dichalcogenide.", "definitions": "A defect counts as named while its guests stay near their sites and no other atom leaves its own by most of a bond. Other defects of the same atoms, such as swaps, weren't searched in full. Charge transition levels are thermodynamic, between the lowest shapes and spins found at each charge, and include the weakly screened energy of charging a sheet in vacuum. Of the band gaps, only the screened hybrid's and G₀W₀'s have that energy too, so a level just beyond another method's edge (a negative depth) can be inside a free sheet's gap. The screened hybrid's depths can be a few tenths of an eV too large, as its gap is mostly wider than G₀W₀'s and lacks spin–orbit coupling. A substrate or a dielectric would narrow the gap, and make donors and acceptors shallower. A carrier spreads over the cell if its mean weight on the outer half of the atoms is over 60% of that on all. A charge that is only such a carrier isn't counted, and a method that doesn't hold a charge has no value for its levels. A defect that is positive at mid-gap acts as a donor, and one that is negative as an acceptor, while a neutral one may still be a deep trap. There two charges are given where a level lies within 0.1 eV, and a neutral defect's spread carrier counts as given up. The screening length is 2π times the in-plane polarisability. One-electron levels are Kohn–Sham eigenvalues above that method's valence band, aligned by the far atoms with no charge correction. They're among the ten bands on either side of the last filled one, less those that spread over the cell. Without spin or spin–orbit coupling each holds two electrons. HSE06's solid reservoirs have r²SCAN+rVV10's cells, which are scaled to its own minimum unless they hold layers, chains or molecules. In a limit that is rich in one of the host's elements, the monolayer sets the other's, and no further compound is considered. A method in which the monolayer is unstable against its elements has no such limits. Heights count from the bent sheet, and nearest atoms are in Å from the defect's middle, with z along the normal. Moments are Hirshfeld's. A small v is a vacancy.", "notes": ["At the charge +2, r²SCAN+rVV10 didn't hold a further hole at the defect.", "At the charge +1, r²SCAN+rVV10 didn't hold a further hole at the defect.", "At the charge -1, r²SCAN+rVV10 didn't hold a further electron at the defect.", "At the charge -2, r²SCAN+rVV10 didn't hold a further electron at the defect."], "host_values": {"lattice_constants_Å": {"HSE06": [3.15], "r²SCAN+rVV10": [3.172], "rev-vdW-DF2": [3.17]}, "bonds_in_HSE06_Å": {"Mo–S": [2.39]}, "band_gap_eV": {"HSE06": 2.22, "screened hybrid": 2.75, "r²SCAN+rVV10": 1.77, "rev-vdW-DF2": 1.73, "r²SCAN+rVV10 with spin–orbit coupling": 1.73, "G₀W₀ from r²SCAN, on HSE06's structure": 2.49}, "valence_band_from_the_vacuum_eV": {"HSE06": -6.38, "screened hybrid": -6.66, "r²SCAN+rVV10": -6.16, "rev-vdW-DF2": -6.16, "r²SCAN+rVV10 with spin–orbit coupling": -6.12}, "static_screening_length_in_r²SCAN+rVV10_Å": 42.2, "formation_energy_eV_per_formula_unit": {"HSE06": -2.92, "r²SCAN+rVV10": -2.78, "rev-vdW-DF2": -2.68}}, "formation_energy_when_neutral_eV": {"from bcc W and bcc Mo": {"HSE06": 0.16, "r²SCAN+rVV10": 0.21, "rev-vdW-DF2": 0.17, "r²SCAN+rVV10 in the large cell": 0.21}, "on the two limits": "They are lower bounds, since a guest's own compounds with the host's elements may form first, which can raise them by several eV.", "Mo-rich, with W from bcc W": {"HSE06": 0.16, "r²SCAN+rVV10": 0.21, "rev-vdW-DF2": 0.17}, "S-rich, with W from bcc W": {"HSE06": -2.76, "r²SCAN+rVV10": -2.57, "rev-vdW-DF2": -2.51}}, "charge_with_the_Fermi_level_at_mid_gap": {"HSE06": "0", "screened hybrid": "0", "r²SCAN+rVV10": "0", "rev-vdW-DF2": "0"}, "charges_stable_within_the_gap": {"HSE06": [0], "screened hybrid": [0]}, "charge_transition_levels": [], "agreement_of_the_methods": "HSE06, r²SCAN+rVV10 and rev-vdW-DF2 agree on the sign of the formation energy from the elements, and span 0.05 eV, or 24% of the largest. HSE06, screened hybrid, r²SCAN+rVV10 and rev-vdW-DF2 agree on its charge at mid-gap.", "states": [{"charge": 0, "method": "HSE06", "net_spin_μB": 0, "structure": "One W lies on a site of Mo, with 6 S at 2.39 Å and 6 Mo at 3.15 Å.", "Bader_charges_e": ["W +1.51"], "one_electron_levels_in_the_gap_eV": {"HSE06": [], "r²SCAN+rVV10 with spin–orbit coupling": []}, "nearest_atoms": ["W 0.00 0.00 0.00", "S 0.00 1.82 1.55", "S 1.58 -0.91 1.55", "S -1.58 -0.91 1.55", "S 0.00 1.82 -1.55", "S 1.58 -0.91 -1.55", "S -1.58 -0.91 -1.55", "Mo -1.58 2.73 0.00", "Mo 1.57 -2.73 0.00", "Mo 3.15 0.00 0.00", "Mo 1.58 2.73 0.00", "Mo -3.15 0.00 0.00", "Mo -1.57 -2.73 0.00"]}], "run_times": ["r²SCAN+rVV10 single point in our DFT code (48 atoms): 16 s on 4 vCPUs (AMD EPYC).", "r²SCAN+rVV10 rough relaxations of the search, up to eight in turn, in our DFT code, 13 runs (48 atoms): 30 to 2,370 s each on 4 vCPUs (AMD EPYC, Intel Xeon).", "relaxations with a learned potential, and not DFT (48 atoms): 11 s on one shared H100.", "relaxations with the learned potential PET-MAD, and not DFT (48 atoms): 99 s on 16 vCPUs (AMD EPYC).", "r²SCAN+rVV10 single point in our DFT code, 3 runs (108 atoms): 21 to 38 s each on 16 vCPUs (AMD EPYC).", "r²SCAN+rVV10 relaxation in our DFT code, 5 runs (108 atoms): 32 to 131 s each on 16 vCPUs (AMD EPYC, Intel Xeon).", "HSE06 single point in our DFT code (108 atoms): 13 s on one H200.", "HSE06 relaxation in our DFT code (108 atoms): 60 s on 16 vCPUs (AMD EPYC).", "HSE06 search for a lower electronic state in our DFT code (108 atoms): 713 s on 16 vCPUs (AMD EPYC).", "r²SCAN+rVV10 search for a lower electronic state in our DFT code (108 atoms): 175 s on 16 vCPUs (AMD EPYC).", "screened hybrid single point in our DFT code (108 atoms): 22 s on one H200.", "screened hybrid single point with a search for a lower electronic state in our DFT code (108 atoms): 597 s on 16 vCPUs (AMD EPYC).", "rev-vdW-DF2 single point in our DFT code (108 atoms): 21 s on 16 vCPUs (AMD EPYC).", "rev-vdW-DF2 relaxation with a search for a lower electronic state in our DFT code (108 atoms): 42 s on 16 vCPUs (AMD EPYC).", "r²SCAN+rVV10 spin–orbit single point in our DFT code (108 atoms): 10 s on one H200.", "r²SCAN+rVV10 spin–orbit single point with a search for a lower electronic state in our DFT code (108 atoms): 113 s on 32 vCPUs (AMD EPYC).", "r²SCAN+rVV10 single point in our DFT code (243 atoms): 14 s on one H200.", "r²SCAN+rVV10 relaxation in our DFT code (243 atoms): 62 s on 32 vCPUs (AMD EPYC)."]}